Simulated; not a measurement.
{"formula": "SmB2C2", "space_group": "P4/mbm", "property": "optical response and colour of a metal", "method": {"name": "r²SCAN", "program": "our DFT code", "known_error": "In our tests on 21 metals, its reflectance near 633 nm missed the measured one by 4 percentage points in the median, but by 19 to 28 in copper, TiN and AuAl₂, and in an earlier test by 38 in VN."}, "notes": ["The spectrum is that of independent particles, without local fields or spin–orbit coupling. The free electrons' damping isn't calculated, but taken as 0.1 eV. The transitions between bands are smeared by 0.1 eV, and their lifetimes, which would smooth peaks and dips, are left out.", "A reflectance is a flat surface's at normal incidence, and the colour is that of its mirror reflection in daylight. They and ε are means over polarisations. The film is free-standing and has that mean ε, and the sunlight is AM1.5G. The sphere is far smaller than the wavelength, and a value for a range is a mean over photon energy. The dip is the lowest clear local minimum from 390 to 750 nm, and its place is only rough.", "The 4f electrons of Sm are held in the core, so every transition from or to them is missing.", "The lowest plasmon is taken as the first energy at which ε₁ rises through zero with an ε₂ under 2, or under 5 if that zero is sharp. The strongest peak of energy loss can lie far higher.", "The remaining notes are on the crystal's structure and ground state.", "Sm is calculated as trivalent, with its 4f electrons held in the core, so their moment and levels are left out. Its PAW file is pslibrary's, regenerated with an added f projector that was set by agreement with VASP."], "values": {"unscreened_plasma_energy_of_free_electrons_eV": 5.2, "least_unscreened_plasma_energy_over_polarisations_eV": 5.1, "polarisation_of_plasmon_and_onset": "none, as they are those of the mean ε", "lowest_plasmon_eV": 1.63, "interband_onset_eV": null, "width_of_clear_window_above_plasmon_eV": 0.0, "reflectance_percent": {"450 nm": 21, "550 nm": 21, "633 nm": 35, "650 nm": 39}, "permittivity_at_633_nm": {"ε1": 0.05, "ε2": 5.6}, "dip_in_reflectance": {"wavelength_nm": 470, "reflectance_percent": 19}, "interband_ε2": {"0.5 eV": 14, "0.75 eV": 13, "1 eV": 4.4, "1.25 eV": 2.1, "1.5 eV": 1.4, "2 eV": 4.8, "3 eV": 4.7, "5 eV": 4.8}, "colour_CIELAB": {"L*": 56, "a*": 10, "b*": 4, "C*": 11}, "sunlight_absorbed_by_an_opaque_piece_percent": 49, "daylight_through_a_10_nm_film_percent": 65, "width_of_hyperbolic_range_eV": 0.05, "absorption_of_a_small_sphere_in_water_um2_per_um3": {"400 to 700 nm": 22, "700 to 1350 nm": 17}, "mean_interband_ε2_from_800_to_2500_nm": 7.0}, "structure": {"cell": {"a": 5.364, "c": 3.72}, "sites": [["Sm", "2a", 0, 0, 0], ["B", "4h", 0.1373, 0.6373, 0.5], ["C", "4h", 0.3387, 0.8387, 0.5]], "relaxed_in": "r²SCAN", "starting_structure": "a calculated one from the Materials Project"}, "ground_state": {"method": "r²SCAN", "program": "our DFT code", "energy_above_hull_meV_per_atom": 0, "magnetic_order_without_4f_moments": "none"}, "notes_on_the_results": {"notes": ["The free electrons' plasma energy is 5.20 eV (5.3 across c and 5.1 along c). With the transitions between bands, the lowest plasmon lies at 1.63 eV, where the mean ε₁ rises through zero and ε₂, with the free electrons' part, is 2.9. With such a loss a zero counts only if its width is under a fifth of its energy, and this one's width is 0.25 eV, which depends on the assumed damping. By axis, the lowest plasmons are: 1.52 eV across c and none under 8 eV (a zero at 2.05 eV is too damped) along c.", "Up to 8 eV, the mean ε₂ of the transitions between bands has local peaks of 18 at 0.6 eV, 5.9 at 1.9 eV and 7.0 at 4.0 eV. It is already over 1 at 0.3 eV, the lowest energy that is looked at, so no onset is given. It is over 1 at the plasmon, so no clear window, in which it would stay under 1, opens there.", "At 633 nm, by axis, ε is 0.67 + 7.2i across c and −1.2 + 2.4i along c.", "Between 0.5 and 5 eV, a small sphere of it in water absorbs with its most prominent peak at 1.40 eV, where its cross-section for each volume is 56 μm² per μm³ and ε is −3.5 + 1.9i for the polarisation that absorbs most. The sphere's plasmon needs ε₁ near −3.5 and a small ε₂.", "From 1.62 eV to 1.67 eV the crystal is hyperbolic: ε₁ is negative for one polarisation and positive for another, and in both larger in size than ε₂. The loss matters least at 1.64 eV, where ε is 3.5 + 3.2i across c and −6.5 + 2.5i along c. Its lower end is set by the positive ε₁, and just beyond it ε is 2.6 + 2.7i across c. Its upper end is set by the positive ε₁, and just beyond it ε is 4.3 + 4.3i across c."]}, "run_times": {"this_property": ["Our DFT code, r²SCAN single point with independent-particle optics (10 atoms, 512 k-points, 46 empty bands): 3.0 min on 4 vCPUs (AMD EPYC)."]}}